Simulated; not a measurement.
{"formula": "La8Sn5Sb", "space_group": "I-4", "property": "magnetic ground state among collinear orders", "method": {"name": "r²SCAN", "program": "dft", "known_error": "On metals with no moment on V to Ni or in an f shell in our tests, it told rightly whether a magnet has a net moment or is an antiferromagnet in 4 of 7, gave moments to 7 of 18 that have no magnetic order, and made weak magnets' moments several times too large. Its competing phases and elements may have used any of our builds. Put on one zero, their energies agreed within 0.13 meV per atom in nine of ten, but about one magnetic run in fifty ended in another state."}, "notes": ["The values leave out spin–orbit coupling."], "values": {"magnetic_order": "none", "kind_of_order_is_decided_in_this_method": true, "net_moment_μB_per_formula_unit": 0.0}, "structure": {"cell": {"a": 9.828, "c": 9.819}, "sites": [["La", "8g", 0.0695, 0.319, 0.9433], ["La", "8g", 0.0708, 0.1801, 0.3054], ["Sn", "2a", 0, 0, 0], ["Sn", "8g", 0.1255, 0.2493, 0.6246], ["Sb", "2c", 0, 0.5, 0.25]], "relaxed_in": "r²SCAN", "starting_structure": "a calculated one from the Alexandria database"}, "ground_state": {"method": "r²SCAN", "program": "dft", "energy_above_hull_meV_per_atom": 2}, "notes_on_the_results": {"notes": ["No lower state came from starting with parallel spins."]}}